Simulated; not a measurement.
{"formula": "(NO)(SO3Cl)", "space_group": "P2_1/c", "property": "band gap", "method": {"name": "HSE06, without phonons or spin–orbit coupling, but for the values that name the coupling", "program": "dft", "known_error": ""}, "notes": ["Coordinates of k are in the reciprocal axes of the conventional cell."], "caution": "The crystal's structure or ground state is in some doubt; see the notes after the results.", "structure": {"cell": {"a": 9.487, "b": 6.752, "c": 7.32, "beta": 115.28}, "sites": [["N", "4e", 0.2391, 0.0843, 0.2944], ["S", "4e", 0.2171, 0.5542, 0.2183], ["Cl", "4e", 0.4054, 0.7531, 0.3579], ["O", "4e", 0.0949, 0.682, 0.0843], ["O", "4e", 0.1176, 0.0506, 0.2014], ["O", "4e", 0.196, 0.0325, 0.8846], ["O", "4e", 0.2793, 0.0864, 0.6199]], "relaxed_in": "r²SCAN+rVV10", "starting_structure": "a calculated one from the Materials Project"}, "values": {"band_gap_eV": 3.38, "gap_type": "direct", "valence_top_at": "zone-boundary point k = (0.5, 0.5, 0)", "conduction_bottom_at": "zone-boundary point k = (0.5, 0.5, 0)", "least_direct_gap_eV": 3.38, "band_gap_with_spin_orbit_eV": 3.38}, "ground_state": {"method": "r²SCAN+rVV10", "program": "dft", "energy_above_hull_meV_per_atom": 33, "band_gap_eV": 2.22, "magnetic_order": "none"}, "notes_on_the_results": {"notes": ["Spin–orbit coupling doesn't change the gap in r²SCAN on this structure, and so is taken not to change HSE06's.", "The remaining notes are on the crystal's structure and ground state.", "The crystal's relaxation moved far from the starting structure.", "Learned potentials relaxed some other structures of this formula and put them higher, and DFT didn't calculate them, so one may still be lower."]}, "run_times": {"this_property": ["HSE06 single point with band energies (28 atoms, 24 k-points, bands at 9 k-points): 46 s on 16 vCPUs (AMD EPYC).", "r²SCAN single point (28 atoms, 24 k-points): 14 s on 4 vCPUs (AMD EPYC).", "r²SCAN single point (28 atoms, 100 k-points): 12 s on 16 vCPUs (AMD EPYC).", "r²SCAN single point with band energies, 2 runs (28 atoms, 24 k-points): 11 s (bands at 48 k-points) and 18 s (bands at 77 k-points) on 16 vCPUs (AMD EPYC).", "r²SCAN single point with band energies (28 atoms, 24 k-points, bands at 8 k-points): 15 s on 4 vCPUs (AMD EPYC).", "r²SCAN+SOC single point with band energies (28 atoms, 24 k-points, with a search for the band edges over many further k-points): 19 s on 16 vCPUs (AMD EPYC).", "Together these used 30 vCPU-minutes.", "Of these, the runs added for a study of the band edges with spin–orbit coupling (methods run: r²SCAN, r²SCAN+SOC) used 18 vCPU-minutes.", "A calculation may also rest on runs that weren't added for it."]}}